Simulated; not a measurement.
{"series": "Gases splitting across P=O in borophosphosilicate glass with three B and two P to 14 Si", "what_changes": "the gas", "about": "These values are gathered from the members' own records, and the series may have further members that aren't given here. A pair of members is compared in the methods that have both. The methods disagree on it if two put it in opposite orders, each by more than any stated margin, and it's otherwise too close to tell if one is within that margin. Signs are counted likewise. A percentage is null where the mean size is within the margin. Agreement between methods doesn't show that they're right.", "quantities": [{"quantity": "the lowest top over the free gas, in eV", "methods_and_checks": ["Plane-wave PAW DFT in VASP 6.6.1, at Γ, in periodic amorphous cells with no surface, which a learned potential quenched or annealed and DFT relaxed. The learned potential PET-MAD searched the bonds, and r²SCAN+rVV10 repeated a few. The other methods are single points at its structures. A molecule H–Y splits across a bond M–X, to give M–Y and X–H. It reacts, with no second one to help it, and energies have no zero-point term. A top is a path's highest saddle, and its barrier counts from the lowest minimum found before it, inside the film. A lowest value is among the few bonds that DFT repeated, and a typical one is a mean over about three near the potential's median. Energies over the free gas include the strain of making room in a cell of fixed volume, which a surface would spare, and which can outweigh the bonds' own energies in a dense film or for a large molecule. At a metal, Y usually ends among several cations, of which M is only one and needn't be the nearest, so a film's different bonds can give much the same products. In a silicate X may have no second Si, so that the reaction there cuts no bridge between two Si. These reactions missed our thin check against measurements: the lowest energies of reaction were about 1.1 eV (530%) too low, the measured ones lay between our lowest and typical ones, and one of three orders was wrong. In small molecules all four functionals put such tops about 0.2 eV (15%) under CCSD(T)'s, so their agreement doesn't bound the error. A typical value is also unsure by about 0.2 eV (11 to 27%), from the choice of bonds. In films with a metal, a harder search moved values by up to 0.4 eV (about half their size), and a large molecule's typical ones by far more."], "members": [{"member": "H₂", "note": "M and X stay bonded.", "r²SCAN+rVV10": 0.98, "r²SCAN": 1.07, "rev-vdW-DF2": 1.0, "PBE0-D3(BJ)": 0.91}, {"member": "NH₃", "note": "M and X stay bonded.", "r²SCAN+rVV10": 0.65, "r²SCAN": 0.92, "rev-vdW-DF2": 0.8, "PBE0-D3(BJ)": 0.63}, {"member": "H₂O", "note": "M and X stay bonded.", "r²SCAN+rVV10": 0.24, "r²SCAN": 0.48, "rev-vdW-DF2": 0.43, "PBE0-D3(BJ)": 0.34}, {"member": "HF", "note": "M and X stay bonded.", "r²SCAN": 0.06, "rev-vdW-DF2": 0.04, "PBE0-D3(BJ)": 0.08}, {"member": "HCl", "note": "Of the 7 bonds studied, the molecule splits at another bond first at 1. M and X stay bonded.", "r²SCAN+rVV10": 0.48, "r²SCAN": 0.79, "rev-vdW-DF2": 0.58, "PBE0-D3(BJ)": 0.61}]}, {"quantity": "the barrier at the bond with the lowest top, in eV", "methods_and_checks": ["Plane-wave PAW DFT in VASP 6.6.1, at Γ, in periodic amorphous cells with no surface, which a learned potential quenched or annealed and DFT relaxed. The learned potential PET-MAD searched the bonds, and r²SCAN+rVV10 repeated a few. The other methods are single points at its structures. A molecule H–Y splits across a bond M–X, to give M–Y and X–H. It reacts, with no second one to help it, and energies have no zero-point term. A top is a path's highest saddle, and its barrier counts from the lowest minimum found before it, inside the film. A lowest value is among the few bonds that DFT repeated, and a typical one is a mean over about three near the potential's median. Energies over the free gas include the strain of making room in a cell of fixed volume, which a surface would spare, and which can outweigh the bonds' own energies in a dense film or for a large molecule. At a metal, Y usually ends among several cations, of which M is only one and needn't be the nearest, so a film's different bonds can give much the same products. In a silicate X may have no second Si, so that the reaction there cuts no bridge between two Si. These reactions missed our thin check against measurements: the lowest energies of reaction were about 1.1 eV (530%) too low, the measured ones lay between our lowest and typical ones, and one of three orders was wrong. In small molecules all four functionals put such tops about 0.2 eV (15%) under CCSD(T)'s, so their agreement doesn't bound the error. A typical value is also unsure by about 0.2 eV (11 to 27%), from the choice of bonds. In films with a metal, a harder search moved values by up to 0.4 eV (about half their size), and a large molecule's typical ones by far more."], "members": [{"member": "H₂", "note": "M and X stay bonded.", "r²SCAN+rVV10": 1.05, "r²SCAN": 1.04, "rev-vdW-DF2": 1.05, "PBE0-D3(BJ)": 0.98}, {"member": "NH₃", "note": "M and X stay bonded.", "r²SCAN+rVV10": 1.33, "r²SCAN": 1.34, "rev-vdW-DF2": 1.3, "PBE0-D3(BJ)": 1.35}, {"member": "H₂O", "note": "M and X stay bonded.", "r²SCAN+rVV10": 0.97, "r²SCAN": 1.0, "rev-vdW-DF2": 0.97, "PBE0-D3(BJ)": 1.04}, {"member": "HF", "note": "M and X stay bonded.", "r²SCAN+rVV10": 0.44, "r²SCAN": 0.45, "rev-vdW-DF2": 0.37, "PBE0-D3(BJ)": 0.46}, {"member": "HCl", "note": "Of the 7 bonds studied, the molecule splits at another bond first at 1. M and X stay bonded.", "r²SCAN+rVV10": 0.99, "r²SCAN": 1.03, "rev-vdW-DF2": 1.02, "PBE0-D3(BJ)": 1.09}], "agreement": {"margin": 0.1, "all methods": {"on_each_member's_sign": {"agree": 5, "disagree": 0}, "on_each_pair's_order": {"agree": 7, "disagree": 0, "too_close_to_tell": 3}}, "r²SCAN against r²SCAN+rVV10": {"on_each_member's_sign": {"agree": 5, "disagree": 0}, "on_each_pair's_order": {"agree": 7, "disagree": 0, "too_close_to_tell": 3}, "mean_difference": 0.016, "mean_absolute_difference_as_percent_of_the_mean_size": 2.1, "mean_absolute_difference_in_changes_between_members_as_percent_of_their_mean_size": 6.5}, "rev-vdW-DF2 against r²SCAN+rVV10": {"on_each_member's_sign": {"agree": 5, "disagree": 0}, "on_each_pair's_order": {"agree": 7, "disagree": 0, "too_close_to_tell": 3}, "mean_difference": -0.014, "mean_absolute_difference_as_percent_of_the_mean_size": 2.7, "mean_absolute_difference_in_changes_between_members_as_percent_of_their_mean_size": 12.4}, "PBE0-D3(BJ) against r²SCAN+rVV10": {"on_each_member's_sign": {"agree": 5, "disagree": 0}, "on_each_pair's_order": {"agree": 7, "disagree": 0, "too_close_to_tell": 3}, "mean_difference": 0.028, "mean_absolute_difference_as_percent_of_the_mean_size": 5.9, "mean_absolute_difference_in_changes_between_members_as_percent_of_their_mean_size": 21.0}}}, {"quantity": "the lowest energy of reaction, in eV", "methods_and_checks": ["Plane-wave PAW DFT in VASP 6.6.1, at Γ, in periodic amorphous cells with no surface, which a learned potential quenched or annealed and DFT relaxed. The learned potential PET-MAD searched the bonds, and r²SCAN+rVV10 repeated a few. The other methods are single points at its structures. A molecule H–Y splits across a bond M–X, to give M–Y and X–H. It reacts, with no second one to help it, and energies have no zero-point term. A top is a path's highest saddle, and its barrier counts from the lowest minimum found before it, inside the film. A lowest value is among the few bonds that DFT repeated, and a typical one is a mean over about three near the potential's median. Energies over the free gas include the strain of making room in a cell of fixed volume, which a surface would spare, and which can outweigh the bonds' own energies in a dense film or for a large molecule. At a metal, Y usually ends among several cations, of which M is only one and needn't be the nearest, so a film's different bonds can give much the same products. In a silicate X may have no second Si, so that the reaction there cuts no bridge between two Si. These reactions missed our thin check against measurements: the lowest energies of reaction were about 1.1 eV (530%) too low, the measured ones lay between our lowest and typical ones, and one of three orders was wrong. In small molecules all four functionals put such tops about 0.2 eV (15%) under CCSD(T)'s, so their agreement doesn't bound the error. A typical value is also unsure by about 0.2 eV (11 to 27%), from the choice of bonds. In films with a metal, a harder search moved values by up to 0.4 eV (about half their size), and a large molecule's typical ones by far more."], "members": [{"member": "H₂", "note": "M and X stay bonded.", "r²SCAN+rVV10": 0.29, "r²SCAN": 0.4, "rev-vdW-DF2": 0.32, "PBE0-D3(BJ)": 0.23}, {"member": "NH₃", "note": "It leaves out lower products in which X has left M. M and X stay bonded.", "r²SCAN+rVV10": 0.21, "r²SCAN": 0.49, "rev-vdW-DF2": 0.37, "PBE0-D3(BJ)": 0.16}, {"member": "H₂O", "note": "It leaves out lower products in which X has left M. M and X stay bonded.", "r²SCAN": 0.1, "rev-vdW-DF2": 0.05, "PBE0-D3(BJ)": -0.01}, {"member": "HF", "note": "M and X stay bonded.", "r²SCAN+rVV10": -0.61, "r²SCAN": -0.43, "rev-vdW-DF2": -0.4, "PBE0-D3(BJ)": -0.46}, {"member": "HCl", "note": "M and X stay bonded.", "r²SCAN+rVV10": -0.17, "r²SCAN": 0.11, "rev-vdW-DF2": -0.07, "PBE0-D3(BJ)": -0.18}]}, {"quantity": "a typical top over the free gas, in eV", "methods_and_checks": ["Plane-wave PAW DFT in VASP 6.6.1, at Γ, in periodic amorphous cells with no surface, which a learned potential quenched or annealed and DFT relaxed. The learned potential PET-MAD searched the bonds, and r²SCAN+rVV10 repeated a few. The other methods are single points at its structures. A molecule H–Y splits across a bond M–X, to give M–Y and X–H. It reacts, with no second one to help it, and energies have no zero-point term. A top is a path's highest saddle, and its barrier counts from the lowest minimum found before it, inside the film. A lowest value is among the few bonds that DFT repeated, and a typical one is a mean over about three near the potential's median. Energies over the free gas include the strain of making room in a cell of fixed volume, which a surface would spare, and which can outweigh the bonds' own energies in a dense film or for a large molecule. At a metal, Y usually ends among several cations, of which M is only one and needn't be the nearest, so a film's different bonds can give much the same products. In a silicate X may have no second Si, so that the reaction there cuts no bridge between two Si. These reactions missed our thin check against measurements: the lowest energies of reaction were about 1.1 eV (530%) too low, the measured ones lay between our lowest and typical ones, and one of three orders was wrong. In small molecules all four functionals put such tops about 0.2 eV (15%) under CCSD(T)'s, so their agreement doesn't bound the error. A typical value is also unsure by about 0.2 eV (11 to 27%), from the choice of bonds. In films with a metal, a harder search moved values by up to 0.4 eV (about half their size), and a large molecule's typical ones by far more."], "members": [{"member": "H₂", "note": "It's over 3 bonds. M and X stay bonded at 3 of them.", "r²SCAN+rVV10": 2.14, "r²SCAN": 2.25, "rev-vdW-DF2": 2.11, "PBE0-D3(BJ)": 2.12}, {"member": "NH₃", "note": "It's over 3 bonds. M and X stay bonded at 3 of them.", "r²SCAN+rVV10": 1.25, "r²SCAN": 1.51, "rev-vdW-DF2": 1.26, "PBE0-D3(BJ)": 1.29}, {"member": "H₂O", "note": "It's over 3 bonds. M and X stay bonded at 3 of them. A doubt at one of them: The path's own end is only 0.03 eV under its top, so the way on to the products' lowest form may pass higher. A doubt at one of them: The path's stretches weren't all joined by saddles' own descents, so it may have a further hump.", "r²SCAN+rVV10": 0.69, "r²SCAN": 0.89, "rev-vdW-DF2": 0.72, "PBE0-D3(BJ)": 0.8}, {"member": "HF", "note": "It's over 3 bonds. M and X stay bonded at 3 of them.", "r²SCAN+rVV10": 0.25, "r²SCAN": 0.4, "rev-vdW-DF2": 0.33, "PBE0-D3(BJ)": 0.43}, {"member": "HCl", "note": "It's over 2 bonds. Of the 3 typical bonds studied, the molecule splits at another bond first at 1. M and X stay bonded at 2 of them. A doubt at one of them: With the gas taken from the path's start, the film relaxes to a form 0.14 eV over its first, so energies over the bare film may be too high by as much, and the barrier off by as much.", "r²SCAN+rVV10": 0.85, "r²SCAN": 1.13, "rev-vdW-DF2": 0.9, "PBE0-D3(BJ)": 0.87}], "agreement": {"margin": 0.1, "all methods": {"on_each_member's_sign": {"agree": 5, "disagree": 0}, "on_each_pair's_order": {"agree": 9, "disagree": 0, "too_close_to_tell": 1}}, "r²SCAN against r²SCAN+rVV10": {"on_each_member's_sign": {"agree": 5, "disagree": 0}, "on_each_pair's_order": {"agree": 10, "disagree": 0}, "mean_difference": 0.2, "mean_absolute_difference_as_percent_of_the_mean_size": 19.3, "mean_absolute_difference_in_changes_between_members_as_percent_of_their_mean_size": 10.4}, "rev-vdW-DF2 against r²SCAN+rVV10": {"on_each_member's_sign": {"agree": 5, "disagree": 0}, "on_each_pair's_order": {"agree": 10, "disagree": 0}, "mean_difference": 0.028, "mean_absolute_difference_as_percent_of_the_mean_size": 3.9, "mean_absolute_difference_in_changes_between_members_as_percent_of_their_mean_size": 6.0}, "PBE0-D3(BJ) against r²SCAN+rVV10": {"on_each_member's_sign": {"agree": 5, "disagree": 0}, "on_each_pair's_order": {"agree": 9, "disagree": 0, "too_close_to_tell": 1}, "mean_difference": 0.066, "mean_absolute_difference_as_percent_of_the_mean_size": 7.1, "mean_absolute_difference_in_changes_between_members_as_percent_of_their_mean_size": 11.3}}}, {"quantity": "a typical barrier, in eV", "methods_and_checks": ["Plane-wave PAW DFT in VASP 6.6.1, at Γ, in periodic amorphous cells with no surface, which a learned potential quenched or annealed and DFT relaxed. The learned potential PET-MAD searched the bonds, and r²SCAN+rVV10 repeated a few. The other methods are single points at its structures. A molecule H–Y splits across a bond M–X, to give M–Y and X–H. It reacts, with no second one to help it, and energies have no zero-point term. A top is a path's highest saddle, and its barrier counts from the lowest minimum found before it, inside the film. A lowest value is among the few bonds that DFT repeated, and a typical one is a mean over about three near the potential's median. Energies over the free gas include the strain of making room in a cell of fixed volume, which a surface would spare, and which can outweigh the bonds' own energies in a dense film or for a large molecule. At a metal, Y usually ends among several cations, of which M is only one and needn't be the nearest, so a film's different bonds can give much the same products. In a silicate X may have no second Si, so that the reaction there cuts no bridge between two Si. These reactions missed our thin check against measurements: the lowest energies of reaction were about 1.1 eV (530%) too low, the measured ones lay between our lowest and typical ones, and one of three orders was wrong. In small molecules all four functionals put such tops about 0.2 eV (15%) under CCSD(T)'s, so their agreement doesn't bound the error. A typical value is also unsure by about 0.2 eV (11 to 27%), from the choice of bonds. In films with a metal, a harder search moved values by up to 0.4 eV (about half their size), and a large molecule's typical ones by far more."], "members": [{"member": "H₂", "note": "It's over 3 bonds. M and X stay bonded at 3 of them.", "r²SCAN+rVV10": 2.27, "r²SCAN": 2.29, "rev-vdW-DF2": 2.23, "PBE0-D3(BJ)": 2.27}, {"member": "NH₃", "note": "It's over 3 bonds. M and X stay bonded at 3 of them.", "r²SCAN+rVV10": 1.92, "r²SCAN": 1.93, "rev-vdW-DF2": 1.89, "PBE0-D3(BJ)": 1.92}, {"member": "H₂O", "note": "It's over 3 bonds. M and X stay bonded at 3 of them. A doubt at one of them: The path's own end is only 0.03 eV under its top, so the way on to the products' lowest form may pass higher. A doubt at one of them: The path's stretches weren't all joined by saddles' own descents, so it may have a further hump.", "r²SCAN+rVV10": 1.09, "r²SCAN": 1.11, "rev-vdW-DF2": 1.01, "PBE0-D3(BJ)": 1.13}, {"member": "HF", "note": "It's over 3 bonds. M and X stay bonded at 3 of them.", "r²SCAN+rVV10": 0.98, "r²SCAN": 0.99, "rev-vdW-DF2": 0.94, "PBE0-D3(BJ)": 1.05}, {"member": "HCl", "note": "It's over 2 bonds. Of the 3 typical bonds studied, the molecule splits at another bond first at 1. M and X stay bonded at 2 of them. A doubt at one of them: With the gas taken from the path's start, the film relaxes to a form 0.14 eV over its first, so energies over the bare film may be too high by as much, and the barrier off by as much.", "r²SCAN+rVV10": 1.36, "r²SCAN": 1.39, "rev-vdW-DF2": 1.35, "PBE0-D3(BJ)": 1.35}], "agreement": {"margin": 0.1, "all methods": {"on_each_member's_sign": {"agree": 5, "disagree": 0}, "on_each_pair's_order": {"agree": 9, "disagree": 0, "too_close_to_tell": 1}}, "r²SCAN against r²SCAN+rVV10": {"on_each_member's_sign": {"agree": 5, "disagree": 0}, "on_each_pair's_order": {"agree": 10, "disagree": 0}, "mean_difference": 0.018, "mean_absolute_difference_as_percent_of_the_mean_size": 1.2, "mean_absolute_difference_in_changes_between_members_as_percent_of_their_mean_size": 1.5}, "rev-vdW-DF2 against r²SCAN+rVV10": {"on_each_member's_sign": {"agree": 5, "disagree": 0}, "on_each_pair's_order": {"agree": 9, "disagree": 0, "too_close_to_tell": 1}, "mean_difference": -0.04, "mean_absolute_difference_as_percent_of_the_mean_size": 2.6, "mean_absolute_difference_in_changes_between_members_as_percent_of_their_mean_size": 4.4}, "PBE0-D3(BJ) against r²SCAN+rVV10": {"on_each_member's_sign": {"agree": 5, "disagree": 0}, "on_each_pair's_order": {"agree": 9, "disagree": 0, "too_close_to_tell": 1}, "mean_difference": 0.02, "mean_absolute_difference_as_percent_of_the_mean_size": 1.6, "mean_absolute_difference_in_changes_between_members_as_percent_of_their_mean_size": 5.9}}}, {"quantity": "a typical energy of reaction, in eV", "methods_and_checks": ["Plane-wave PAW DFT in VASP 6.6.1, at Γ, in periodic amorphous cells with no surface, which a learned potential quenched or annealed and DFT relaxed. The learned potential PET-MAD searched the bonds, and r²SCAN+rVV10 repeated a few. The other methods are single points at its structures. A molecule H–Y splits across a bond M–X, to give M–Y and X–H. It reacts, with no second one to help it, and energies have no zero-point term. A top is a path's highest saddle, and its barrier counts from the lowest minimum found before it, inside the film. A lowest value is among the few bonds that DFT repeated, and a typical one is a mean over about three near the potential's median. Energies over the free gas include the strain of making room in a cell of fixed volume, which a surface would spare, and which can outweigh the bonds' own energies in a dense film or for a large molecule. At a metal, Y usually ends among several cations, of which M is only one and needn't be the nearest, so a film's different bonds can give much the same products. In a silicate X may have no second Si, so that the reaction there cuts no bridge between two Si. These reactions missed our thin check against measurements: the lowest energies of reaction were about 1.1 eV (530%) too low, the measured ones lay between our lowest and typical ones, and one of three orders was wrong. In small molecules all four functionals put such tops about 0.2 eV (15%) under CCSD(T)'s, so their agreement doesn't bound the error. A typical value is also unsure by about 0.2 eV (11 to 27%), from the choice of bonds. In films with a metal, a harder search moved values by up to 0.4 eV (about half their size), and a large molecule's typical ones by far more."], "members": [{"member": "H₂", "note": "It's over 3 bonds. M and X stay bonded at 3 of them.", "r²SCAN+rVV10": 0.71, "r²SCAN": 0.8, "rev-vdW-DF2": 0.71, "PBE0-D3(BJ)": 0.61}, {"member": "NH₃", "note": "It's over 3 bonds. M and X stay bonded at 3 of them.", "r²SCAN+rVV10": 0.4, "r²SCAN": 0.65, "rev-vdW-DF2": 0.45, "PBE0-D3(BJ)": 0.4}, {"member": "H₂O", "note": "It's over 3 bonds. M and X stay bonded at 3 of them.", "r²SCAN+rVV10": -0.02, "r²SCAN": 0.19, "rev-vdW-DF2": 0.07, "PBE0-D3(BJ)": 0.08}, {"member": "HF", "note": "It's over 3 bonds. M and X stay bonded at 3 of them.", "r²SCAN+rVV10": -0.25, "r²SCAN": -0.11, "rev-vdW-DF2": -0.15}, {"member": "HCl", "note": "It's over 3 bonds. M and X stay bonded at 3 of them. A doubt at one of them: With the gas taken from the path's start, the film relaxes to a form 0.14 eV over its first, so energies over the bare film may be too high by as much, and the barrier off by as much.", "r²SCAN+rVV10": 0.73, "r²SCAN": 1.03, "rev-vdW-DF2": 0.77, "PBE0-D3(BJ)": 0.78}]}]}